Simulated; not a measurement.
{"formula": "RbLaTeCl2", "space_group": "Cmcm", "property": "spin–orbit splittings at the band edges", "method": {"name": "r²SCAN with spin–orbit coupling", "program": "dft", "known_error": "In our tests on 11 semiconductors with no atom heavier than tellurium, r²SCAN's split-off energies were typically 5% under the measured ones (in Carrier and Wei, arXiv:cond-mat/0403409), while its gaps are usually too narrow, and its spin splittings have had only one test against measurement (Sakano et al., arXiv:1205.3005)."}, "notes": ["The bands, and so the gap, were made self-consistent with spin–orbit coupling, with no atom moved.", "The crystal has an inversion, which with time reversal keeps every level twofold, so no band's spins are split.", "Coordinates of k are in the reciprocal axes of the conventional cell.", "The remaining notes are on the crystal's structure and ground state.", "The gap in r²SCAN+rVV10 is typically 20 to 30% too narrow, by our tests.", "With spin–orbit coupling a gap in r²SCAN+rVV10 is usually too narrow, so it needn't be nearer the real one than the gap without."], "structure": {"cell": {"a": 4.606, "b": 17.112, "c": 9.164}, "sites": [["Rb", "4c", 0, 0.2763, 0.25], ["La", "4a", 0, 0, 0], ["Te", "4c", 0, 0.5136, 0.25], ["Cl", "8f", 0, 0.1593, 0.5295]], "relaxed_in": "r²SCAN+rVV10", "starting_structure": "a calculated one from the Alexandria database"}, "values": {"r²SCAN_gap_without_the_coupling_eV": 1.6, "r²SCAN_gap_with_the_coupling_eV": 1.37, "valence_top_at": "Γ", "conduction_bottom_at": "zone-boundary point k = (0, 1, 0)", "valence_spin_splitting_meV": 0, "valence_spin_splitting_coefficient_α_eV_Å": 0, "conduction_spin_splitting_meV": 0, "conduction_spin_splitting_coefficient_α_eV_Å": 0}, "ground_state": {"method": "r²SCAN+rVV10", "program": "dft", "energy_above_hull_meV_per_atom": 80, "magnetic_order": "none"}, "notes_on_the_results": {"notes": ["Without the coupling, neither edge is a threefold level that lies clear of the other bands, so no split-off energy is given."]}, "run_times": {"this_property": ["r²SCAN single point, 2 runs (10 atoms): 14 s (45 k-points) and 25 s (108 k-points) on 4 vCPUs (Intel Xeon).", "r²SCAN single point with band energies, 2 runs (10 atoms, 45 k-points): 21 s (bands at 27 k-points) and 32 s (bands at 49 k-points) on 4 vCPUs (Intel Xeon).", "r²SCAN+SOC single point with band energies (10 atoms, 45 k-points, with a search for the band edges over many further k-points): 13 s on 16 vCPUs (Intel Xeon).", "Together these used 9.6 vCPU-minutes."]}}